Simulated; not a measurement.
{"material": "amorphous SiO₂/largely crystalline HfO₂ with an oxide layer of 75% Ge and 25% Zr", "family": "dipole layers between amorphous silica and largely crystalline hafnia", "design": {"dopant": "Zr", "codopant": "Ge", "share": 75}, "added_cations_1e14_per_cm2": {"Ge": 5.44, "Zr": 1.81}, "method": "Learned potentials made this structure. NEP89 quenched the two films, and PET-MAD relaxed them, and then, with every mass set to 25 u, melted the middle of the stack at 5000 K, held it at 3200 K for 4.5 ps, cooled it to 1400 K in 9 ps and then to 100 K, and relaxed it. r²SCAN at 500 eV (PAW, Γ point, dipole correction) then relaxed it for up to 12 steps, towards 0.12 eV/Å. Atoms tagged 0 stayed where the potentials put them, and those tagged 2 moved as one body. The undoped stacks' and crystalline oxides' values were calculated beforehand in the DFT code, with the same PAW files. A threshold shift is the vacuum step of a blank, which is the same stack with a layer of HfO₂, less this stack's.", "check_against_measurements": "This method missed its check: for six elements, differences between mean shifts were 0.32 V off, where 0.25 was allowed and predicting no change gives 0.44. That supports a large change's direction, and not its size. The other quantities are unchecked. No measured shift was compared for Ge. No measured shift was compared for Zr.", "limits": "There is no silicon channel, gate metal or fixed charge, and the layer was put at the interface by hand. The potentials have no explicit long-range electrostatics. PET-MAD's energies favour large dipoles more than r²SCAN's do, so it probably exaggerates differences between layers. The slab's free faces can set its gap. The melt's height is fixed by an assumed volume for each oxide, which the added thickness mostly repeats.", "note": "This is one small glass. Its step scatters from glass to glass by 0.6 to 1.2 V, depending on the layer, so only the mean of many is a prediction. A state's shares are as the DFT code divides it among the atoms, and another division would give other shares.", "zero_of_the_shifts": "The blank only adds HfO₂ to HfO₂, which should shift nothing, yet its vacuum step lies 0.26 ± 0.05 V from that of the stack with no layer, for an unknown cause. So the zero of these shifts is unsure by about that much, and those from the blank were mostly more negative than the measured ones. This layer's mean shift is negative from the blank and positive from the stack with no layer, so the calculation doesn't show which way it moves a threshold.", "threshold_shift_of_all_cells_V": {"mean": -0.076, "standard_error": 0.07, "cells": 124, "mean_from_the_stack_with_no_layer": 0.179}, "r2SCAN": {"vacuum_step_hafnia_less_silica_eV": -1.92, "slab_gap_eV": 4.079, "highest_filled_state_shares": {"Si": 0.0, "O": 0.95, "Hf": 0.02, "Ge": 0.03, "Zr": 0.0}, "lowest_empty_state_shares": {"Si": 0.0, "O": 0.41, "Hf": 0.43, "Ge": 0.03, "Zr": 0.14}, "threshold_shift_V": -0.055, "largest_force_left_eV_per_angstrom": 0.045, "dopants": {"Ge": {"effective_coordination_number": 4.43, "oxygen_bond_angstrom": 1.795, "share_of_its_oxygens_on_Si": 0.28, "share_of_its_oxygens_on_Hf": 0.64}, "Zr": {"effective_coordination_number": 5.54, "oxygen_bond_angstrom": 2.091, "share_of_its_oxygens_on_Si": 0.09, "share_of_its_oxygens_on_Hf": 0.82}}, "Si_O_Si_bridges": 43, "oxygens_on_one_Si": 10, "O_O_bonds": 0}, "structure_from_the_learned_potentials": {"cell_angstrom": [10.5, 10.5, 29.0], "elements": "Si Si O O O Si O Si Si O O Si O O Si O O O O O O Si O O Si Si Si Si O O O Si O O O O Si O Si O O O O O Si O O O Si O O Si O Si O O Si O O O Si O Si O O O O O Si O Si O O O O Hf O Hf O Hf O O Hf O Hf Hf O O Hf O O O Hf O Hf O Hf O O O Hf O Hf O Hf Hf O Hf O O O O O O O O O O O O Hf O O O O Hf Hf O O Hf O O O Hf Hf Hf O Hf O O Hf O O O O Ge O Ge O O O Ge O O O O O O O O O O Zr O Ge Ge Zr Ge", "tags": "011011000100011110110110101111011001110111111100100100111010000011000100212111112222122221121212211111221112212111212121221212121222212221112211111111111111111111111111", "positions_angstrom": [[5.265, 9.789, 6.191], [7.644, 5.698, 9.261], [0.025, 2.298, 18.118], [4.364, 3.748, 6.596], [8.652, 5.043, 10.349], [1.707, 5.527, 12.368], [2.082, 4.79, 7.246], [4.171, 7.804, 8.204], [0.012, 1.104, 6.918], [3.733, 9.444, 15.279], [4.382, 6.175, 7.924], [0.307, 8.926, 5.926], [2.952, 1.602, 7.401], [10.417, 1.492, 13.244], [10.38, 9.153, 10.763], [8.451, 5.477, 15.406], [8.11, 6.482, 12.61], [5.263, 8.869, 7.568], [9.894, 2.814, 10.956], [0.13, 0.259, 10.847], [6.665, 4.502, 8.716], [2.781, 8.147, 11.004], [1.781, 2.933, 9.129], [0.81, 10.486, 6.03], [1.18, 0.708, 13.99], [8.231, 9.89, 6.163], [0.074, 8.75, 15.734], [6.776, 7.038, 11.791], [3.086, 4.684, 12.416], [2.117, 1.247, 15.202], [0.596, 0.721, 8.416], [5.902, 2.309, 12.313], [2.254, 6.179, 15.981], [3.448, 6.298, 5.555], [4.139, 8.991, 5.265], [9.635, 8.814, 12.197], [3.329, 0.439, 11.591], [6.574, 2.662, 10.85], [2.056, 1.378, 8.734], [3.591, 9.349, 11.709], [9.368, 8.464, 9.695], [10.194, 7.332, 14.879], [6.853, 6.768, 10.188], [8.325, 0.708, 11.689], [10.085, 4.312, 10.334], [2.86, 0.758, 10.029], [1.498, 8.148, 5.135], [10.365, 4.466, 8.723], [9.831, 1.383, 11.71], [6.758, 9.815, 5.504], [2.825, 8.132, 7.346], [5.817, 3.457, 9.637], [8.307, 6.558, 8.016], [2.994, 7.885, 5.738], [3.793, 7.802, 9.772], [2.194, 0.666, 12.71], [4.625, 4.841, 11.968], [8.932, 0.849, 6.555], [1.336, 8.574, 10.415], [9.318, 9.075, 5.237], [3.603, 5.219, 6.816], [0.397, 2.699, 6.807], [4.455, 2.186, 7.202], [5.073, 0.924, 6.365], [4.699, 4.368, 10.402], [0.734, 5.121, 11.131], [5.297, 2.321, 8.601], [10.45, 8.149, 7.345], [1.056, 3.74, 7.916], [2.35, 7.018, 12.091], [9.045, 8.014, 8.174], [8.076, 9.159, 7.596], [2.008, 5.761, 23.805], [4.124, 10.165, 17.977], [9.003, 5.761, 23.802], [7.371, 0.992, 19.788], [6.918, 1.882, 13.485], [3.674, 6.138, 19.721], [7.389, 10.126, 18.257], [6.426, 6.003, 16.04], [8.996, 2.952, 23.861], [2.002, 0.51, 23.811], [0.254, 1.802, 23.439], [0.258, 0.549, 21.856], [0.424, 5.151, 15.654], [9.01, 9.64, 22.342], [9.008, 0.512, 23.813], [0.254, 3.275, 22.053], [3.755, 7.051, 23.437], [9.898, 3.52, 15.946], [3.751, 2.236, 17.899], [5.505, 8.201, 23.864], [7.145, 6.01, 19.745], [5.501, 0.51, 23.798], [1.582, 8.592, 18.761], [7.263, 0.544, 21.855], [2.006, 4.388, 22.334], [8.942, 5.078, 20.136], [1.989, 4.563, 20.093], [2.003, 1.911, 19.739], [5.588, 3.507, 18.254], [5.535, 7.633, 16.945], [9.001, 4.386, 22.336], [7.241, 5.797, 21.855], [0.274, 5.842, 19.712], [5.792, 8.778, 18.587], [9.253, 8.84, 16.68], [5.498, 4.391, 22.338], [2.008, 2.953, 23.862], [10.25, 7.652, 18.96], [2.005, 8.203, 23.863], [8.596, 1.224, 15.966], [1.916, 7.091, 20.124], [5.471, 9.98, 20.228], [7.26, 8.521, 22.052], [8.995, 1.976, 20.22], [5.501, 5.759, 23.816], [8.956, 9.87, 20.198], [3.743, 0.542, 21.85], [2.184, 3.736, 16.14], [5.506, 9.632, 22.334], [5.498, 2.951, 23.862], [3.707, 4.882, 18.066], [3.756, 8.517, 22.044], [3.382, 7.676, 18.255], [3.75, 1.802, 23.431], [3.817, 0.84, 19.647], [3.752, 3.265, 22.037], [5.488, 4.643, 20.084], [7.255, 7.05, 23.439], [0.258, 8.521, 22.042], [0.26, 5.798, 21.85], [7.248, 3.271, 22.043], [0.148, 0.989, 19.813], [0.258, 7.055, 23.433], [2.007, 9.639, 22.336], [3.76, 5.794, 21.853], [3.547, 7.757, 16.2], [2.153, 9.914, 20.152], [7.87, 9.916, 14.188], [7.251, 1.804, 23.433], [9.01, 8.201, 23.865], [5.564, 1.982, 19.688], [6.794, 5.233, 17.924], [5.36, 3.73, 12.882], [3.573, 4.839, 16.128], [5.74, 0.96, 15.746], [8.519, 6.843, 14.294], [7.534, 2.605, 18.045], [5.23, 4.016, 16.236], [0.609, 5.064, 17.892], [9.062, 2.513, 17.06], [0.115, 10.089, 18.4], [1.441, 8.516, 16.641], [5.411, 7.22, 19.882], [6.756, 8.667, 11.954], [7.669, 7.758, 18.848], [4.516, 6.12, 15.214], [0.456, 9.86, 14.614], [7.023, 7.503, 14.851], [5.388, 6.27, 12.228], [0.889, 5.212, 13.723], [3.839, 0.697, 16.137], [4.676, 1.259, 12.014], [8.998, 9.016, 18.477], [7.26, 0.899, 14.896], [1.894, 3.395, 18.268], [8.095, 9.66, 12.485]]}, "structure_after_r2SCAN": {"cell_angstrom": [10.5, 10.5, 29.0], "elements": "Si Si O O O Si O Si Si O O Si O O Si O O O O O O Si O O Si Si Si Si O O O Si O O O O Si O Si O O O O O Si O O O Si O O Si O Si O O Si O O O Si O Si O O O O O Si O Si O O O O Hf O Hf O Hf O O Hf O Hf Hf O O Hf O O O Hf O Hf O Hf O O O Hf O Hf O Hf Hf O Hf O O O O O O O O O O O O Hf O O O O Hf Hf O O Hf O O O Hf Hf Hf O Hf O O Hf O O O O Ge O Ge O O O Ge O O O O O O O O O O Zr O Ge Ge Zr Ge", "tags": "011011000100011110110110101111011001110111111100100100111010000011000100212111112222122221121212211111221112212111212121221212121222212221112211111111111111111111111111", "positions_angstrom": [[5.265, 9.789, 6.191], [7.582, 5.744, 9.229], [-0.343, 2.573, 17.858], [4.364, 3.748, 6.596], [8.603, 5.178, 10.338], [1.588, 5.621, 12.29], [2.082, 4.79, 7.246], [4.171, 7.804, 8.204], [0.012, 1.104, 6.918], [3.353, 9.692, 15.047], [4.382, 6.175, 7.924], [0.307, 8.926, 5.926], [2.952, 1.602, 7.401], [10.211, 1.674, 13.091], [10.283, 9.221, 10.751], [8.144, 5.766, 15.322], [7.881, 6.613, 12.462], [5.263, 8.869, 7.568], [9.736, 2.891, 10.824], [-0.034, 0.334, 10.785], [6.665, 4.502, 8.716], [2.722, 8.238, 10.993], [1.786, 2.932, 9.124], [0.81, 10.486, 6.03], [0.938, 0.88, 13.837], [8.231, 9.89, 6.163], [-0.281, 8.954, 15.502], [6.56, 7.156, 11.629], [2.943, 4.737, 12.358], [1.774, 1.48, 15.082], [0.596, 0.721, 8.416], [5.79, 2.442, 12.289], [1.858, 6.411, 15.799], [3.448, 6.298, 5.555], [4.139, 8.991, 5.265], [9.445, 8.922, 12.141], [3.248, 0.507, 11.602], [6.487, 2.762, 10.848], [2.056, 1.378, 8.734], [3.52, 9.419, 11.755], [9.336, 8.445, 9.693], [9.875, 7.538, 14.645], [6.686, 6.814, 10.048], [8.129, 0.809, 11.528], [9.999, 4.392, 10.289], [2.848, 0.76, 10.021], [1.498, 8.148, 5.135], [10.365, 4.466, 8.723], [9.634, 1.479, 11.576], [6.758, 9.815, 5.504], [2.825, 8.132, 7.346], [5.753, 3.503, 9.607], [8.307, 6.558, 8.016], [2.994, 7.885, 5.738], [3.736, 7.878, 9.764], [2.037, 0.78, 12.631], [4.469, 4.923, 11.871], [8.932, 0.849, 6.555], [1.272, 8.703, 10.452], [9.318, 9.075, 5.237], [3.603, 5.219, 6.816], [0.397, 2.699, 6.807], [4.455, 2.186, 7.202], [5.073, 0.924, 6.365], [4.581, 4.396, 10.323], [0.671, 5.194, 11.038], [5.297, 2.321, 8.601], [10.45, 8.149, 7.345], [1.056, 3.74, 7.916], [2.268, 7.092, 12.05], [9.045, 8.014, 8.174], [8.076, 9.159, 7.596], [1.586, 6.065, 23.513], [3.734, 10.423, 17.723], [8.582, 6.064, 23.509], [6.972, 1.251, 19.482], [6.857, 2.063, 13.424], [3.275, 6.412, 19.433], [6.98, 10.358, 17.965], [6.003, 6.231, 15.777], [8.575, 3.255, 23.569], [1.58, 0.814, 23.519], [-0.167, 2.106, 23.147], [-0.163, 0.852, 21.563], [-0.002, 5.371, 15.45], [8.588, 9.944, 22.049], [8.586, 0.816, 23.52], [-0.168, 3.579, 21.76], [3.334, 7.354, 23.145], [9.496, 3.693, 15.611], [3.381, 2.483, 17.644], [5.083, 8.504, 23.572], [6.736, 6.267, 19.457], [5.079, 0.814, 23.505], [1.186, 8.858, 18.505], [6.841, 0.847, 21.562], [1.584, 4.692, 22.041], [8.531, 5.357, 19.862], [1.58, 4.844, 19.815], [1.616, 2.189, 19.472], [5.196, 3.756, 17.982], [5.142, 7.858, 16.669], [8.579, 4.69, 22.043], [6.82, 6.101, 21.563], [-0.142, 6.108, 19.425], [5.373, 9.026, 18.314], [8.876, 9.015, 16.414], [5.077, 4.694, 22.045], [1.586, 3.256, 23.57], [9.844, 7.92, 18.712], [1.584, 8.506, 23.571], [8.356, 1.292, 15.861], [1.507, 7.355, 19.835], [5.061, 10.248, 19.941], [6.838, 8.825, 21.76], [8.591, 2.231, 19.909], [5.079, 6.062, 23.523], [8.544, 10.144, 19.908], [3.322, 0.845, 21.558], [1.778, 3.96, 15.919], [5.084, 9.936, 22.042], [5.076, 3.254, 23.57], [3.318, 5.138, 17.799], [3.335, 8.821, 21.752], [3.017, 7.958, 18.005], [3.329, 2.105, 23.139], [3.426, 1.122, 19.369], [3.331, 3.569, 21.744], [5.07, 4.913, 19.81], [6.833, 7.354, 23.147], [-0.163, 8.825, 21.75], [-0.162, 6.102, 21.558], [6.826, 3.574, 21.75], [-0.24, 1.254, 19.515], [-0.164, 7.358, 23.141], [1.585, 9.942, 22.043], [3.338, 6.098, 21.561], [3.146, 7.992, 15.937], [1.734, 10.207, 19.873], [7.62, 10.005, 14.01], [6.829, 2.108, 23.141], [8.589, 8.504, 23.572], [5.176, 2.255, 19.429], [6.383, 5.466, 17.651], [5.24, 3.871, 12.826], [3.158, 5.073, 15.862], [5.48, 1.07, 15.534], [8.192, 7.061, 14.132], [7.138, 2.845, 17.728], [4.807, 4.232, 15.968], [0.171, 5.292, 17.623], [8.705, 2.732, 16.792], [-0.291, 10.344, 18.111], [1.07, 8.731, 16.42], [5.017, 7.481, 19.61], [6.563, 8.789, 11.722], [7.267, 8.002, 18.574], [4.103, 6.353, 14.944], [0.174, 10.042, 14.405], [6.616, 7.662, 14.532], [5.176, 6.388, 12.072], [0.679, 5.376, 13.589], [3.544, 0.94, 15.895], [4.568, 1.364, 12.058], [8.592, 9.265, 18.193], [7.042, 0.972, 14.77], [1.516, 3.653, 18.008], [7.889, 9.766, 12.306]]}, "run_times": ["melt and quench of 2 cells with the learned potential PET-MAD, 64 runs (168 atoms): 2,061 to 5,232 s each on 4 vCPUs (AMD EPYC, Intel Xeon).", "r²SCAN relaxation, 128 runs (168 atoms): 105 to 713 s each on 16 vCPUs (AMD EPYC, Intel Xeon).", "HSE06 single point, 3 runs (168 atoms): 410 to 518 s each on 16 vCPUs (AMD EPYC)."]}